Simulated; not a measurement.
{"formula": "Sr2PdSb3", "space_group": "Pmm2", "property": "plasma frequency and Fermi velocity", "method": {"name": "r²SCAN+rVV10", "program": "The DFT code and BoltzTraP2 26.3.1", "known_error": "In our tests on 28 metals, its plasma frequencies missed the measured ones by 13% in the median and were mostly too high, most of all in the magnets Fe and FeSn, at 1.7 and 2.6 times the measured."}, "notes": ["BoltzTraP2 interpolated the bands from 504 irreducible k-points. The sums over the Fermi surface are at 300 K, without spin–orbit coupling. The plasma frequency is Drude's, unscreened. All electrons are taken to have one mean free path λ, which isn't calculated. Correlations that make electrons heavier are left out."], "values": {"plasma_frequency_eV": 2.93, "rms_fermi_velocity_1e5_m_per_s": 5.59, "resistivity_times_mean_free_path_1e-16_ohm_m2": 33.4, "lowest_plasma_frequency_eV": 2.8, "highest_plasma_frequency_eV": 3.09, "resistivity_times_mean_free_path_along_best_axis_1e-16_ohm_m2": 30.5, "resistivity_times_mean_free_path_along_worst_axis_1e-16_ohm_m2": 38.3}, "structure": {"cell": {"a": 4.484, "b": 4.768, "c": 8.426}, "sites": [["Sr", "1a", 0, 0, 0], ["Sr", "1b", 0, 0.5, 0.4864], ["Pd", "1c", 0.5, 0, 0.308], ["Sb", "1c", 0.5, 0, 0.6152], ["Sb", "1d", 0.5, 0.5, 0.1859], ["Sb", "1d", 0.5, 0.5, 0.82]], "relaxed_in": "r²SCAN+rVV10", "starting_structure": "a calculated one from the Alexandria database"}, "ground_state": {"method": "r²SCAN+rVV10", "program": "dft", "energy_above_hull_meV_per_atom": 120, "magnetic_order": "none"}, "notes_on_the_results": {"notes": ["The plasma frequency is 3.09 eV along a, 2.90 along c and 2.80 along b, with a root mean square of 2.93. On their own k-mesh, these sums have 0.32 states per eV and atom at the Fermi level.", "The resistivity times λ is 30.5 × 10⁻¹⁶ Ω m² along a, 32.5 along c and 38.3 along b, with a harmonic mean of 33.4."]}, "run_times": {"this_property": ["r²SCAN+rVV10 single point with band energies (6 atoms, 252 k-points, bands at 80 k-points): 25 s on 4 vCPUs (Intel Xeon).", "r²SCAN+rVV10 single point with band energies, 4 runs (6 atoms, 252 k-points): from 8 s to 32 s (both of those: bands at 320 k-points) on 16 vCPUs, summing to 70 s.", "BoltzTraP2, band interpolation and Boltzmann transport, 3 runs (6 atoms, 4 bands): from 5 s (80 irreducible k-points) to 6 s (504 irreducible k-points) on 4 vCPUs (AMD EPYC), summing to 16 s.", "Together these used 21 vCPU-minutes."]}}